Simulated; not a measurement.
{"series": "Core levels of the products of the adsorption of AlHMe2 on the metals, nitrides and oxides that meet in selective deposition", "what_changes": "the surface", "about": "These values are gathered from the members' own records, and the series may have further members that aren't given here. A pair of members is compared in the methods that have both. The methods disagree on it if two put it in opposite orders, each by more than any stated margin, and it's otherwise too close to tell if one is within that margin. Signs are counted likewise. A percentage is null where the mean size is within the margin. Agreement between methods doesn't show that they're right.", "quantities": [{"quantity": "Al 2p3/2 binding energy from the Fermi level, in eV", "methods_and_checks": ["Plane-wave PAW DFT in VASP 6.6.1, as the difference of total energies with and without a core hole, corrected on a surface for the hole's periodic images. Each functional takes the same structure, which r²SCAN+rVV10 in our DFT code relaxed, mostly from a learned potential's proposal. Each element's binding energies are tied to one measured line, so the functionals' agreement on their size shows little, and it's their changes between members that test them. The runs have a frozen core, and on our test molecules r²SCAN's 2p shifts of Al, Si, P and S were on average 6 to 7% larger than all-electron PySCF's, by up to 0.6 eV, and some metals' were off by as large a share or more. A small shift whose initial- and final-state parts nearly cancel can be off by a larger one. A member with unlike atoms of an element gives the sort that its note names. Unless the quantity names an element, that atom can be of another element from one member to the next, as the one that binds comes first. Outside metals each face has its own zero, its vacuum level, so a change of binding energy between faces includes that of their potentials, and spectra wouldn't show it as it stands. Members can differ in their site and coverage, and their own records have the known errors."], "members": [{"member": "bare Co(0001)", "note": "2p3/2 of Al in CH3Al, bonded to C, and to 3 Co of the surface; its sort is unchecked against measurements", "r²SCAN": 72.5, "RPBE": 72.5, "PBEsol": 72.54}, {"member": "bare Ru(0001)", "note": "2p3/2 of Al in CH4Al, bonded to H and C, and to 3 Ru of the surface; its sort is unchecked against measurements", "r²SCAN": 72.2, "RPBE": 72.27, "PBEsol": 72.28}, {"member": "Ru(0001), with a quarter layer of O in hcp hollows (2×2)", "note": "2p3/2 of Al in CH4Al, bonded to H and C, and to O and 2 Ru of the surface; its sort is unchecked against measurements", "r²SCAN": 73.06, "RPBE": 73.09, "PBEsol": 73.05}, {"member": "bare Mo(110)", "note": "2p3/2 of Al in CH3Al, bonded to C, and to 4 Mo of the surface; its sort is unchecked against measurements", "r²SCAN": 71.85, "RPBE": 71.96, "PBEsol": 72.02}], "agreement": {"margin": 0.1, "all methods": {"on_each_member's_sign": {"agree": 4, "disagree": 0}, "on_each_pair's_order": {"agree": 6, "disagree": 0}}, "RPBE against r²SCAN": {"on_each_member's_sign": {"agree": 4, "disagree": 0}, "on_each_pair's_order": {"agree": 6, "disagree": 0}, "mean_difference": 0.0525, "mean_absolute_difference_as_percent_of_the_mean_size": 0.1, "mean_absolute_difference_in_changes_between_members_as_percent_of_their_mean_size": 9.4}, "PBEsol against r²SCAN": {"on_each_member's_sign": {"agree": 4, "disagree": 0}, "on_each_pair's_order": {"agree": 6, "disagree": 0}, "mean_difference": 0.07, "mean_absolute_difference_as_percent_of_the_mean_size": 0.1, "mean_absolute_difference_in_changes_between_members_as_percent_of_their_mean_size": 14.8}}}, {"quantity": "shift from free AlHMe2's Al bonded to H and 2 C, in eV", "methods_and_checks": ["Plane-wave PAW DFT in VASP 6.6.1, as the difference of total energies with and without a core hole, corrected on a surface for the hole's periodic images. Each functional takes the same structure, which r²SCAN+rVV10 in our DFT code relaxed, mostly from a learned potential's proposal. Each element's binding energies are tied to one measured line, so the functionals' agreement on their size shows little, and it's their changes between members that test them. The runs have a frozen core, and on our test molecules r²SCAN's 2p shifts of Al, Si, P and S were on average 6 to 7% larger than all-electron PySCF's, by up to 0.6 eV, and some metals' were off by as large a share or more. A small shift whose initial- and final-state parts nearly cancel can be off by a larger one. A member with unlike atoms of an element gives the sort that its note names. Unless the quantity names an element, that atom can be of another element from one member to the next, as the one that binds comes first. Outside metals each face has its own zero, its vacuum level, so a change of binding energy between faces includes that of their potentials, and spectra wouldn't show it as it stands. Members can differ in their site and coverage, and their own records have the known errors."], "members": [{"member": "bare Co(0001)", "note": "2p3/2 of Al in CH3Al, bonded to C, and to 3 Co of the surface; counted from free AlHMe2's Al bonded to H and 2 C; its sort is unchecked against measurements", "r²SCAN": -2.29, "RPBE": -2.46, "PBEsol": -2.14}, {"member": "bare Ru(0001)", "note": "2p3/2 of Al in CH4Al, bonded to H and C, and to 3 Ru of the surface; counted from free AlHMe2's Al bonded to H and 2 C; its sort is unchecked against measurements", "r²SCAN": -2.55, "RPBE": -2.61, "PBEsol": -2.32}, {"member": "Ru(0001), with a quarter layer of O in hcp hollows (2×2)", "note": "2p3/2 of Al in CH4Al, bonded to H and C, and to O and 2 Ru of the surface; counted from free AlHMe2's Al bonded to H and 2 C; its sort is unchecked against measurements", "r²SCAN": -1.53, "RPBE": -1.64, "PBEsol": -1.43}, {"member": "bare Mo(110)", "note": "2p3/2 of Al in CH3Al, bonded to C, and to 4 Mo of the surface; counted from free AlHMe2's Al bonded to H and 2 C; its sort is unchecked against measurements", "r²SCAN": -3.32, "RPBE": -3.34, "PBEsol": -3.02}, {"member": "Si(100)-(2×1), with one H on each dimer atom", "note": "2p3/2 of Al in C2H7Al, bonded to H and 2 C, and to Si of the surface; counted from free AlHMe2's Al bonded to H and 2 C; its sort is unchecked against measurements", "r²SCAN": -2.22, "HSE06": -2.2, "PBEsol": -2.24}, {"member": "amorphous SiO₂ with 4.1 OH per nm²", "note": "2p3/2 of Al in C2H6Al, bonded to 2 C, and to 2 O of the surface; counted from free AlHMe2's Al bonded to H and 2 C; its sort is unchecked against measurements", "r²SCAN": -0.65, "HSE06": -0.63, "PBEsol": -0.77}], "agreement": {"margin": 0.1, "all methods": {"on_each_member's_sign": {"agree": 6, "disagree": 0}, "on_each_pair's_order": {"agree": 13, "disagree": 0, "too_close_to_tell": 2}}, "PBEsol against r²SCAN": {"on_each_member's_sign": {"agree": 6, "disagree": 0}, "on_each_pair's_order": {"agree": 13, "disagree": 0, "too_close_to_tell": 2}, "mean_difference": 0.107, "mean_absolute_difference_as_percent_of_the_mean_size": 7.3, "mean_absolute_difference_in_changes_between_members_as_percent_of_their_mean_size": 17.6}, "RPBE against r²SCAN": {"on_each_member's_sign": {"agree": 4, "disagree": 0}, "on_each_pair's_order": {"agree": 6, "disagree": 0}, "mean_difference": -0.09, "mean_absolute_difference_as_percent_of_the_mean_size": 3.7, "mean_absolute_difference_in_changes_between_members_as_percent_of_their_mean_size": 8.9}, "HSE06 against r²SCAN": {"on_each_member's_sign": {"agree": 2, "disagree": 0}, "on_each_pair's_order": {"agree": 1, "disagree": 0}, "mean_difference": 0.02, "mean_absolute_difference_as_percent_of_the_mean_size": 1.4, "mean_absolute_difference_in_changes_between_members_as_percent_of_their_mean_size": 0.0}}}, {"quantity": "C 1s binding energy from the Fermi level, in eV", "methods_and_checks": ["Plane-wave PAW DFT in VASP 6.6.1, as the difference of total energies with and without a core hole, corrected on a surface for the hole's periodic images. Each functional takes the same structure, which r²SCAN+rVV10 in our DFT code relaxed, mostly from a learned potential's proposal. Each element's binding energies are tied to one measured line, so the functionals' agreement on their size shows little, and it's their changes between members that test them. The runs have a frozen core, and on our test molecules r²SCAN's 2p shifts of Al, Si, P and S were on average 6 to 7% larger than all-electron PySCF's, by up to 0.6 eV, and some metals' were off by as large a share or more. A small shift whose initial- and final-state parts nearly cancel can be off by a larger one. A member with unlike atoms of an element gives the sort that its note names. Unless the quantity names an element, that atom can be of another element from one member to the next, as the one that binds comes first. Outside metals each face has its own zero, its vacuum level, so a change of binding energy between faces includes that of their potentials, and spectra wouldn't show it as it stands. Members can differ in their site and coverage, and their own records have the known errors."], "members": [{"member": "bare Co(0001)", "note": "1s of C in CH3, bonded to 3 H, and to 3 Co of the surface; its sort is unchecked against measurements", "r²SCAN": 283.79, "RPBE": 283.89, "PBEsol": 283.94}, {"member": "bare Ru(0001)", "note": "1s of C in CH3, bonded to 3 H, and to 3 Ru of the surface; its sort is unchecked against measurements", "r²SCAN": 284.08, "RPBE": 284.16, "PBEsol": 284.22}, {"member": "Ru(0001), with a quarter layer of O in hcp hollows (2×2)", "note": "1s of C in CH3, bonded to 3 H, and to 3 Ru of the surface; its sort is unchecked against measurements", "r²SCAN": 283.88, "RPBE": 283.97, "PBEsol": 284.04}, {"member": "bare Mo(110)", "note": "1s of C in CH3, bonded to 3 H, and to 3 Mo of the surface; its sort is unchecked against measurements", "r²SCAN": 284.19, "RPBE": 284.25, "PBEsol": 284.3}], "agreement": {"margin": 0.1, "all methods": {"on_each_member's_sign": {"agree": 4, "disagree": 0}, "on_each_pair's_order": {"agree": 4, "disagree": 0, "too_close_to_tell": 2}}, "RPBE against r²SCAN": {"on_each_member's_sign": {"agree": 4, "disagree": 0}, "on_each_pair's_order": {"agree": 4, "disagree": 0, "too_close_to_tell": 2}, "mean_difference": 0.0825, "mean_absolute_difference_as_percent_of_the_mean_size": 0.0, "mean_absolute_difference_in_changes_between_members_as_percent_of_their_mean_size": 9.3}, "PBEsol against r²SCAN": {"on_each_member's_sign": {"agree": 4, "disagree": 0}, "on_each_pair's_order": {"agree": 4, "disagree": 0, "too_close_to_tell": 2}, "mean_difference": 0.14, "mean_absolute_difference_as_percent_of_the_mean_size": 0.0, "mean_absolute_difference_in_changes_between_members_as_percent_of_their_mean_size": 11.4}}}, {"quantity": "shift from free AlHMe2's C bonded to 3 H and Al, in eV", "methods_and_checks": ["Plane-wave PAW DFT in VASP 6.6.1, as the difference of total energies with and without a core hole, corrected on a surface for the hole's periodic images. Each functional takes the same structure, which r²SCAN+rVV10 in our DFT code relaxed, mostly from a learned potential's proposal. Each element's binding energies are tied to one measured line, so the functionals' agreement on their size shows little, and it's their changes between members that test them. The runs have a frozen core, and on our test molecules r²SCAN's 2p shifts of Al, Si, P and S were on average 6 to 7% larger than all-electron PySCF's, by up to 0.6 eV, and some metals' were off by as large a share or more. A small shift whose initial- and final-state parts nearly cancel can be off by a larger one. A member with unlike atoms of an element gives the sort that its note names. Unless the quantity names an element, that atom can be of another element from one member to the next, as the one that binds comes first. Outside metals each face has its own zero, its vacuum level, so a change of binding energy between faces includes that of their potentials, and spectra wouldn't show it as it stands. Members can differ in their site and coverage, and their own records have the known errors."], "members": [{"member": "bare Co(0001)", "note": "1s of C in CH3, bonded to 3 H, and to 3 Co of the surface; counted from free AlHMe2's C bonded to 3 H and Al; its sort is unchecked against measurements", "r²SCAN": -0.85, "RPBE": -0.97, "PBEsol": -0.7}, {"member": "bare Ru(0001)", "note": "1s of C in CH3, bonded to 3 H, and to 3 Ru of the surface; counted from free AlHMe2's C bonded to 3 H and Al; its sort is unchecked against measurements", "r²SCAN": -0.52, "RPBE": -0.62, "PBEsol": -0.36}, {"member": "Ru(0001), with a quarter layer of O in hcp hollows (2×2)", "note": "1s of C in CH3, bonded to 3 H, and to 3 Ru of the surface; counted from free AlHMe2's C bonded to 3 H and Al; its sort is unchecked against measurements", "r²SCAN": -0.57, "RPBE": -0.66, "PBEsol": -0.41}, {"member": "bare Mo(110)", "note": "1s of C in CH3, bonded to 3 H, and to 3 Mo of the surface; counted from free AlHMe2's C bonded to 3 H and Al; its sort is unchecked against measurements", "r²SCAN": -0.83, "RPBE": -0.95, "PBEsol": -0.71}, {"member": "Si(100)-(2×1), with one H on each dimer atom", "note": "1s of C in C2H7Al, bonded to 3 H and Al; counted from free AlHMe2's C bonded to 3 H and Al; its sort is unchecked against measurements", "r²SCAN": -1.64, "HSE06": -1.65, "PBEsol": -1.66}, {"member": "amorphous SiO₂ with 4.1 OH per nm²", "note": "1s of C in C2H6Al, bonded to 3 H and Al; counted from free AlHMe2's C bonded to 3 H and Al; its sort is unchecked against measurements", "r²SCAN": -0.87, "HSE06": -0.83, "PBEsol": -0.89}], "agreement": {"margin": 0.1, "all methods": {"on_each_member's_sign": {"agree": 6, "disagree": 0}, "on_each_pair's_order": {"agree": 11, "disagree": 0, "too_close_to_tell": 4}}, "PBEsol against r²SCAN": {"on_each_member's_sign": {"agree": 6, "disagree": 0}, "on_each_pair's_order": {"agree": 11, "disagree": 0, "too_close_to_tell": 4}, "mean_difference": 0.0917, "mean_absolute_difference_as_percent_of_the_mean_size": 11.9, "mean_absolute_difference_in_changes_between_members_as_percent_of_their_mean_size": 22.5}, "RPBE against r²SCAN": {"on_each_member's_sign": {"agree": 4, "disagree": 0}, "on_each_pair's_order": {"agree": 4, "disagree": 0, "too_close_to_tell": 2}, "mean_difference": -0.108, "mean_absolute_difference_as_percent_of_the_mean_size": 15.5, "mean_absolute_difference_in_changes_between_members_as_percent_of_their_mean_size": 8.8}, "HSE06 against r²SCAN": {"on_each_member's_sign": {"agree": 2, "disagree": 0}, "on_each_pair's_order": {"agree": 1, "disagree": 0}, "mean_difference": 0.015, "mean_absolute_difference_as_percent_of_the_mean_size": 2.0, "mean_absolute_difference_in_changes_between_members_as_percent_of_their_mean_size": 6.5}}}, {"quantity": "shift from the substrate's own line, of a surface atom that the species has changed, in eV", "methods_and_checks": ["Plane-wave PAW DFT in VASP 6.6.1, as the difference of total energies with and without a core hole, corrected on a surface for the hole's periodic images. Each functional takes the same structure, which r²SCAN+rVV10 in our DFT code relaxed, mostly from a learned potential's proposal. Each element's binding energies are tied to one measured line, so the functionals' agreement on their size shows little, and it's their changes between members that test them. The runs have a frozen core, and on our test molecules r²SCAN's 2p shifts of Al, Si, P and S were on average 6 to 7% larger than all-electron PySCF's, by up to 0.6 eV, and some metals' were off by as large a share or more. A small shift whose initial- and final-state parts nearly cancel can be off by a larger one. A member with unlike atoms of an element gives the sort that its note names. Unless the quantity names an element, that atom can be of another element from one member to the next, as the one that binds comes first. Outside metals each face has its own zero, its vacuum level, so a change of binding energy between faces includes that of their potentials, and spectra wouldn't show it as it stands. Members can differ in their site and coverage, and their own records have the known errors."], "members": [{"member": "bare Co(0001)", "note": "2p3/2 of surface Co bonded to 9 Co, and to C of the species; its own record has a doubt; its sort is unchecked against measurements", "r²SCAN": -0.02, "RPBE": -0.11, "PBEsol": -0.12}, {"member": "bare Ru(0001)", "note": "3d5/2 of surface Ru bonded to 9 Ru, and to C of the species; its sort is unchecked against measurements", "r²SCAN": -0.22, "RPBE": -0.21, "PBEsol": -0.18}, {"member": "Ru(0001), with a quarter layer of O in hcp hollows (2×2)", "note": "3d5/2 of surface Ru bonded to O and 9 Ru, and to C of the species; its sort is unchecked against measurements", "r²SCAN": 0.14, "RPBE": 0.13, "PBEsol": 0.14}, {"member": "bare Mo(110)", "note": "3d5/2 of surface Mo bonded to H and 10 Mo, and to C of the species; its sort is unchecked against measurements", "r²SCAN": -0.08, "RPBE": -0.1, "PBEsol": -0.1}, {"member": "Si(100)-(2×1), with one H on each dimer atom", "note": "2p3/2 of surface Si bonded to H and 2 Si, and to Al of the species; its sort is unchecked against measurements", "r²SCAN": -0.23, "HSE06": -0.23, "PBEsol": -0.24}, {"member": "amorphous SiO₂ with 4.1 OH per nm²", "note": "1s of surface O bonded to Si, and to Al of the species; its sort is unchecked against measurements", "r²SCAN": -1.39, "HSE06": -1.39, "PBEsol": -1.35}], "agreement": {"margin": 0.1, "all methods": {"on_each_member's_sign": {"agree": 4, "disagree": 0, "too_close_to_tell": 2}, "on_each_pair's_order": {"agree": 11, "disagree": 0, "too_close_to_tell": 4}}, "PBEsol against r²SCAN": {"on_each_member's_sign": {"agree": 4, "disagree": 0, "too_close_to_tell": 2}, "on_each_pair's_order": {"agree": 11, "disagree": 0, "too_close_to_tell": 4}, "mean_difference": -0.00833, "mean_absolute_difference_as_percent_of_the_mean_size": 10.1, "mean_absolute_difference_in_changes_between_members_as_percent_of_their_mean_size": 10.6}, "RPBE against r²SCAN": {"on_each_member's_sign": {"agree": 2, "disagree": 0, "too_close_to_tell": 2}, "on_each_pair's_order": {"agree": 4, "disagree": 0, "too_close_to_tell": 2}, "mean_difference": -0.0275, "mean_absolute_difference_as_percent_of_the_mean_size": 28.3, "mean_absolute_difference_in_changes_between_members_as_percent_of_their_mean_size": 27.2}, "HSE06 against r²SCAN": {"on_each_member's_sign": {"agree": 2, "disagree": 0}, "on_each_pair's_order": {"agree": 1, "disagree": 0}, "mean_difference": 0.0, "mean_absolute_difference_as_percent_of_the_mean_size": 0.0, "mean_absolute_difference_in_changes_between_members_as_percent_of_their_mean_size": 0.0}}}, {"quantity": "Al 2p3/2 binding energy from the clean face's vacuum level, in eV", "methods_and_checks": ["Plane-wave PAW DFT in VASP 6.6.1, as the difference of total energies with and without a core hole, corrected on a surface for the hole's periodic images. Each functional takes the same structure, which r²SCAN+rVV10 in our DFT code relaxed, mostly from a learned potential's proposal. Each element's binding energies are tied to one measured line, so the functionals' agreement on their size shows little, and it's their changes between members that test them. The runs have a frozen core, and on our test molecules r²SCAN's 2p shifts of Al, Si, P and S were on average 6 to 7% larger than all-electron PySCF's, by up to 0.6 eV, and some metals' were off by as large a share or more. A small shift whose initial- and final-state parts nearly cancel can be off by a larger one. A member with unlike atoms of an element gives the sort that its note names. Unless the quantity names an element, that atom can be of another element from one member to the next, as the one that binds comes first. Outside metals each face has its own zero, its vacuum level, so a change of binding energy between faces includes that of their potentials, and spectra wouldn't show it as it stands. Members can differ in their site and coverage, and their own records have the known errors."], "members": [{"member": "Si(100)-(2×1), with one H on each dimer atom", "note": "2p3/2 of Al in C2H7Al, bonded to H and 2 C, and to Si of the surface; its sort is unchecked against measurements", "r²SCAN": 77.59, "HSE06": 77.56, "PBEsol": 77.54}, {"member": "amorphous SiO₂ with 4.1 OH per nm²", "note": "2p3/2 of Al in C2H6Al, bonded to 2 C, and to 2 O of the surface; its sort is unchecked against measurements", "r²SCAN": 79.15, "HSE06": 79.13, "PBEsol": 79.01}], "agreement": {"margin": 0.1, "all methods": {"on_each_member's_sign": {"agree": 2, "disagree": 0}, "on_each_pair's_order": {"agree": 1, "disagree": 0}}, "HSE06 against r²SCAN": {"on_each_member's_sign": {"agree": 2, "disagree": 0}, "on_each_pair's_order": {"agree": 1, "disagree": 0}, "mean_difference": -0.025, "mean_absolute_difference_as_percent_of_the_mean_size": 0.0, "mean_absolute_difference_in_changes_between_members_as_percent_of_their_mean_size": 0.6}, "PBEsol against r²SCAN": {"on_each_member's_sign": {"agree": 2, "disagree": 0}, "on_each_pair's_order": {"agree": 1, "disagree": 0}, "mean_difference": -0.095, "mean_absolute_difference_as_percent_of_the_mean_size": 0.1, "mean_absolute_difference_in_changes_between_members_as_percent_of_their_mean_size": 5.8}}}, {"quantity": "C 1s binding energy from the clean face's vacuum level, in eV", "methods_and_checks": ["Plane-wave PAW DFT in VASP 6.6.1, as the difference of total energies with and without a core hole, corrected on a surface for the hole's periodic images. Each functional takes the same structure, which r²SCAN+rVV10 in our DFT code relaxed, mostly from a learned potential's proposal. Each element's binding energies are tied to one measured line, so the functionals' agreement on their size shows little, and it's their changes between members that test them. The runs have a frozen core, and on our test molecules r²SCAN's 2p shifts of Al, Si, P and S were on average 6 to 7% larger than all-electron PySCF's, by up to 0.6 eV, and some metals' were off by as large a share or more. A small shift whose initial- and final-state parts nearly cancel can be off by a larger one. A member with unlike atoms of an element gives the sort that its note names. Unless the quantity names an element, that atom can be of another element from one member to the next, as the one that binds comes first. Outside metals each face has its own zero, its vacuum level, so a change of binding energy between faces includes that of their potentials, and spectra wouldn't show it as it stands. Members can differ in their site and coverage, and their own records have the known errors."], "members": [{"member": "Si(100)-(2×1), with one H on each dimer atom", "note": "1s of C in C2H7Al, bonded to 3 H and Al; its sort is unchecked against measurements", "r²SCAN": 288.01, "HSE06": 288.03, "PBEsol": 288.09}, {"member": "amorphous SiO₂ with 4.1 OH per nm²", "note": "1s of C in C2H6Al, bonded to 3 H and Al; its sort is unchecked against measurements", "r²SCAN": 288.79, "HSE06": 288.84, "PBEsol": 288.86}], "agreement": {"margin": 0.1, "all methods": {"on_each_member's_sign": {"agree": 2, "disagree": 0}, "on_each_pair's_order": {"agree": 1, "disagree": 0}}, "HSE06 against r²SCAN": {"on_each_member's_sign": {"agree": 2, "disagree": 0}, "on_each_pair's_order": {"agree": 1, "disagree": 0}, "mean_difference": 0.035, "mean_absolute_difference_as_percent_of_the_mean_size": 0.0, "mean_absolute_difference_in_changes_between_members_as_percent_of_their_mean_size": 3.8}, "PBEsol against r²SCAN": {"on_each_member's_sign": {"agree": 2, "disagree": 0}, "on_each_pair's_order": {"agree": 1, "disagree": 0}, "mean_difference": 0.075, "mean_absolute_difference_as_percent_of_the_mean_size": 0.0, "mean_absolute_difference_in_changes_between_members_as_percent_of_their_mean_size": 1.3}}}]}